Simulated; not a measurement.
{"title": "A molecule parts over two of the surface's atoms (the etchant: HF; the proton's relay: none; the surface: θ-TaN(0001), with a full layer of NH in the places of the next N; the atoms to which its halves are drawn: Ta and NH)", "sort": "a molecule parts over two of the surface's atoms", "series": [{"series": "A molecule parts over two of the surface's atoms (the proton's relay: none; the surface: θ-TaN(0001), with a full layer of NH in the places of the next N; the atoms to which its halves are drawn: Ta and NH)", "what_changes": "the etchant", "here": "HF"}, {"series": "A molecule parts over two of the surface's atoms (the etchant: HF; the proton's relay: none; the atoms to which its halves are drawn: a cation and NH)", "what_changes": "the surface and its site", "here": "θ-TaN(0001), with a full layer of NH in the places of the next N; Ta and NH"}], "method": "The structures were to be converged with r²SCAN+rVV10 on a slab, in the DFT code, after any search for them with a learned potential.", "no_result": "The search hadn't ended after 83 DFT calculations. Nor did the potential find a product that holds together.", "run_times": ["search for the step's paths with the learned potential PET-MAD and D3(BJ) (110 atoms): 1,854 s on 16 vCPUs (AMD EPYC).", "starts for a second search with the learned potential PET-MAD and D3(BJ) (110 atoms): 206 s on 8 vCPUs (AMD EPYC).", "searches for saddles and their ends with a learned potential, and not DFT (110 atoms): 56 s on one shared H100.", "single points on a second search's paths with the learned potential PET-MAD and D3(BJ) (110 atoms): 47 s on 4 vCPUs (AMD EPYC).", "r²SCAN+rVV10 relaxation, with the learned potential PET-MAD choosing the steps, 2 runs (108 to 110 atoms): 330 to 6,531 s each on 16 vCPUs (AMD EPYC, AMD EPYC 9755).", "r²SCAN+rVV10 single point, with a search for lower electronic states, 2 runs (108 to 110 atoms): 8,757 to 11,959 s each on 16 vCPUs (AMD EPYC, Intel Xeon).", "r²SCAN+rVV10 relaxation of a molecule in the DFT code, with the learned potential PET-MAD choosing the steps (2 atoms): 11 s on 8 vCPUs (AMD EPYC).", "r²SCAN+rVV10 single point of a molecule in the DFT code, with a search for lower electronic states (2 atoms): 17 s on 8 vCPUs (AMD EPYC).", "r²SCAN+rVV10 search for saddles and their ends in the DFT code, with the learned potential PET-MAD choosing the steps (110 atoms): 58,156 s on 16 vCPUs (AMD EPYC).", "a run of the DFT code that needed more memory (110 atoms): 9,065 s on 16 vCPUs (AMD EPYC).", "r²SCAN+rVV10 relaxation, with the learned potential PET-MAD choosing the steps (110 atoms): 4,016 s on 32 vCPUs (AMD EPYC).", "r²SCAN+rVV10 single point, with a search for lower electronic states (110 atoms): 3,485 s on 32 vCPUs (AMD EPYC).", "search for the lowest product with the learned potential PET-MAD and D3(BJ) (110 atoms): 257 s on 16 vCPUs (Intel Xeon)."]}